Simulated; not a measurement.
{"material": "amorphous SiO₂/largely crystalline HfO₂ with an oxide layer of 50% Cs and 50% Tl", "family": "dipole layers between amorphous silica and largely crystalline hafnia", "design": {"dopant": "Tl", "codopant": "Cs", "share": 50}, "added_cations_1e14_per_cm2": {"Cs": 3.63, "Tl": 3.63}, "method": "Learned potentials made this structure. NEP89 quenched the two films, and PET-MAD relaxed them, and then, with every mass set to 25 u, melted the middle of the stack at 5000 K, held it at 3200 K for 4.5 ps, cooled it to 1400 K in 9 ps and then to 100 K, and relaxed it. r²SCAN at 500 eV (PAW, Γ point, dipole correction) then relaxed it for up to 12 steps, towards 0.12 eV/Å. Atoms tagged 0 stayed where the potentials put them, and those tagged 2 moved as one body. The undoped stacks' and crystalline oxides' values were calculated beforehand in the DFT code, with the same PAW files. A threshold shift is the vacuum step of a blank, which is the same stack with a layer of HfO₂, less this stack's.", "check_against_measurements": "This method missed its check: for six elements, differences between mean shifts were 0.32 V off, where 0.25 was allowed and predicting no change gives 0.44. That supports a large change's direction, and not its size. The other quantities are unchecked. No measured shift was compared for Cs. No measured shift was compared for Tl.", "limits": "There is no silicon channel, gate metal or fixed charge, and the layer was put at the interface by hand. The potentials have no explicit long-range electrostatics. PET-MAD's energies favour large dipoles more than r²SCAN's do, so it probably exaggerates differences between layers. The slab's free faces can set its gap. The melt's height is fixed by an assumed volume for each oxide, which the added thickness mostly repeats.", "note": "This is one small glass. Its step scatters from glass to glass by 0.6 to 1.2 V, depending on the layer, so only the mean of many is a prediction. A state's shares are as the DFT code divides it among the atoms, and another division would give other shares.", "zero_of_the_shifts": "The blank only adds HfO₂ to HfO₂, which should shift nothing, yet its vacuum step lies 0.26 ± 0.05 V from that of the stack with no layer, for an unknown cause. So the zero of these shifts is unsure by about that much, and those from the blank were mostly more negative than the measured ones.", "threshold_shift_of_all_cells_V": {"mean": -1.722, "standard_error": 0.103, "cells": 122, "mean_from_the_stack_with_no_layer": -1.457}, "r2SCAN": {"vacuum_step_hafnia_less_silica_eV": 1.864, "slab_gap_eV": 1.78, "highest_filled_state_shares": {"O": 0.6, "Si": 0.02, "Hf": 0.02, "Tl": 0.35, "Cs": 0.01}, "lowest_empty_state_shares": {"O": 0.59, "Si": 0.4, "Hf": 0.0, "Tl": 0.0, "Cs": 0.02}, "threshold_shift_V": -3.13, "largest_force_left_eV_per_angstrom": 0.059, "dopants": {"Cs": {"effective_coordination_number": 6.3, "oxygen_bond_angstrom": 3.135, "share_of_its_oxygens_on_Si": 0.89, "share_of_its_oxygens_on_Hf": 0.11}, "Tl": {"effective_coordination_number": 2.63, "oxygen_bond_angstrom": 2.508, "share_of_its_oxygens_on_Si": 0.5, "share_of_its_oxygens_on_Hf": 0.5}}, "Si_O_Si_bridges": 44, "oxygens_on_one_Si": 8, "O_O_bonds": 0}, "structure_from_the_learned_potentials": {"cell_angstrom": [10.5, 10.5, 30.0], "elements": "O O Si O O O O O O Si Si O Si Si Si O O O Si O O O Si O O O Si Si O O Si O O O Si O Si O O Si O O O O O Si O Si O Si Si O O Si Si Si O O O O O Si O O O O Si Si O O O O Hf O O Hf Hf O O Hf O O O Hf O O O O O O O O O Hf O O O Hf Hf O O Hf O Hf O O Hf O Hf O Hf O O O Hf O Hf Hf O O O O O Hf Hf O Hf Hf Hf Hf O O O O O O Hf O O O O Hf O O Tl Tl O O Cs O O Tl Cs Cs Cs Tl", "tags": "011110111000001011111011111000010110111000100010011000110110111011010101211221211111222112112222112221111222212121111222221121121111112211222222111111111111", "positions_angstrom": [[4.499, 5.243, 8.165], [1.799, 2.595, 10.003], [4.686, 5.879, 14.728], [7.53, 7.976, 15.754], [3.658, 9.199, 12.187], [5.368, 9.921, 7.995], [5.904, 6.701, 14.03], [8.109, 9.654, 10.992], [8.428, 4.462, 11.042], [0.792, 3.009, 8.815], [7.914, 2.068, 6.541], [8.447, 5.785, 8.674], [2.76, 0.124, 5.801], [0.438, 2.083, 6.03], [7.694, 5.612, 10.144], [2.792, 8.955, 5.387], [1.387, 6.099, 12.316], [9.985, 7.828, 11.422], [1.002, 7.649, 11.926], [6.117, 5.187, 10.085], [8.358, 5.733, 14.56], [0.823, 3.657, 5.646], [3.488, 8.488, 10.748], [6.179, 0.871, 9.998], [7.662, 7.074, 10.772], [8.215, 1.798, 11.168], [1.528, 2.388, 11.626], [3.788, 9.513, 8.188], [1.086, 4.467, 8.097], [6.609, 2.054, 5.536], [2.963, 7.455, 6.218], [4.545, 7.373, 10.157], [4.731, 3.863, 5.911], [5.11, 4.462, 15.334], [4.627, 5.771, 9.749], [4.02, 1.155, 5.382], [2.72, 5.142, 12.228], [2.783, 0.129, 14.374], [7.984, 8.07, 13.193], [8.201, 5.135, 7.217], [9.337, 1.757, 5.788], [6.716, 5.608, 6.648], [10.472, 2.8, 11.92], [8.079, 3.522, 7.245], [2.84, 0.066, 7.42], [6.01, 0.874, 8.41], [3.506, 5.141, 10.761], [5.057, 2.26, 6.068], [9.622, 5.495, 6.447], [9.197, 3.021, 10.93], [7.181, 0.514, 11.298], [3.342, 8.028, 7.695], [1.396, 0.926, 5.34], [5.08, 5.308, 6.636], [2.444, 10.071, 12.967], [3.175, 6.857, 17.257], [7.493, 1.018, 7.732], [1.898, 0.858, 11.996], [3.672, 5.603, 13.423], [1.676, 6.366, 6.235], [1.976, 7.883, 10.634], [7.468, 7.069, 14.435], [9.798, 2.999, 9.424], [4.261, 6.503, 5.837], [3.458, 9.733, 9.725], [1.266, 8.869, 12.973], [0.707, 5.04, 6.584], [8.405, 8.19, 11.673], [0.707, 1.94, 7.612], [2.374, 3.545, 12.41], [5.08, 1.998, 7.681], [6.41, 0.499, 12.637], [9.076, 4.718, 23.121], [5.57, 10.18, 20.942], [9.05, 10.235, 21.005], [3.825, 2.131, 24.226], [7.325, 2.132, 24.228], [2.152, 2.292, 20.698], [5.574, 6.08, 24.601], [1.896, 8.961, 19.15], [0.244, 10.236, 18.954], [5.54, 7.495, 20.773], [9.052, 4.986, 20.942], [9.001, 8.91, 19.504], [0.321, 8.855, 22.845], [9.077, 3.276, 24.65], [3.824, 8.854, 22.842], [7.233, 2.418, 18.888], [2.21, 8.177, 17.31], [3.829, 6.132, 22.642], [3.946, 4.764, 19.248], [9.026, 7.506, 20.94], [7.319, 8.853, 22.843], [9.069, 9.967, 23.128], [7.323, 6.134, 22.642], [9.07, 0.832, 24.6], [2.061, 5.004, 20.977], [0.282, 6.343, 20.535], [5.572, 9.97, 23.131], [7.329, 3.604, 22.834], [2.074, 3.273, 24.644], [0.389, 1.188, 20.427], [4.242, 7.267, 18.526], [5.628, 3.596, 19.448], [7.271, 4.913, 19.036], [0.325, 6.134, 22.641], [5.577, 4.72, 23.119], [5.573, 0.835, 24.607], [0.321, 7.377, 24.231], [7.29, 10.154, 19.015], [3.823, 7.378, 24.231], [3.945, 2.359, 18.82], [9.069, 8.522, 24.655], [5.652, 4.96, 21.036], [9.059, 3.691, 19.042], [2.196, 7.473, 20.474], [7.354, 6.278, 20.526], [0.323, 2.131, 24.224], [2.072, 6.078, 24.597], [3.827, 3.602, 22.832], [2.073, 0.832, 24.598], [0.321, 0.883, 22.641], [7.382, 7.694, 18.992], [7.345, 1.103, 20.469], [7.319, 7.378, 24.232], [0.134, 7.766, 19.063], [2.07, 3.811, 19.28], [2.072, 9.965, 23.126], [5.626, 8.872, 19.341], [3.884, 6.288, 20.509], [9.154, 3.87, 17.089], [5.568, 2.192, 20.856], [2.048, 10.258, 20.911], [0.504, 2.489, 18.8], [3.83, 0.883, 22.643], [2.072, 8.521, 24.653], [3.815, 1.027, 20.436], [2.399, 5.429, 17.421], [7.32, 0.884, 22.644], [0.325, 3.603, 22.83], [5.57, 8.525, 24.66], [2.076, 4.717, 23.119], [9.073, 6.08, 24.599], [5.575, 3.278, 24.646], [7.676, 3.484, 15.297], [0.607, 4.431, 15.848], [3.965, 6.863, 15.81], [3.832, 9.957, 19.021], [5.505, 3.145, 12.463], [0.301, 4.956, 19.106], [9.115, 2.206, 20.568], [3.569, 2.852, 16.157], [5.494, 9.916, 15.13], [0.335, 0.17, 15.934], [10.286, 9.551, 8.752], [9.257, 6.744, 16.734]]}, "structure_after_r2SCAN": {"cell_angstrom": [10.5, 10.5, 30.0], "elements": "O O Si O O O O O O Si Si O Si Si Si O O O Si O O O Si O O O Si Si O O Si O O O Si O Si O O Si O O O O O Si O Si O Si Si O O Si Si Si O O O O O Si O O O O Si Si O O O O Hf O O Hf Hf O O Hf O O O Hf O O O O O O O O O Hf O O O Hf Hf O O Hf O Hf O O Hf O Hf O Hf O O O Hf O Hf Hf O O O O O Hf Hf O Hf Hf Hf Hf O O O O O O Hf O O O O Hf O O Tl Tl O O Cs O O Tl Cs Cs Cs Tl", "tags": "011110111000001011111011111000010110111000100010011000110110111011010101211221211111222112112222112221111222212121111222221121121111112211222222111111111111", "positions_angstrom": [[4.499, 5.243, 8.165], [1.8, 2.556, 9.981], [4.973, 5.757, 14.519], [7.48, 7.718, 15.682], [3.662, 9.158, 12.185], [5.368, 9.921, 7.995], [6.143, 6.511, 13.679], [8.17, 9.601, 10.923], [8.437, 4.417, 11.026], [0.792, 3.009, 8.815], [7.914, 2.068, 6.541], [8.447, 5.785, 8.674], [2.76, 0.124, 5.801], [0.438, 2.083, 6.03], [7.705, 5.584, 10.153], [2.792, 8.955, 5.387], [1.449, 6.036, 12.291], [10.037, 7.732, 11.314], [1.038, 7.571, 11.886], [6.138, 5.147, 10.053], [8.611, 5.684, 14.34], [0.823, 3.657, 5.646], [3.517, 8.452, 10.749], [6.202, 0.844, 9.991], [7.663, 7.031, 10.802], [8.249, 1.734, 11.147], [1.546, 2.339, 11.614], [3.788, 9.513, 8.188], [1.086, 4.467, 8.097], [6.609, 2.054, 5.536], [2.963, 7.455, 6.218], [4.58, 7.347, 10.146], [4.731, 3.863, 5.911], [5.409, 4.327, 15.078], [4.651, 5.743, 9.752], [4.02, 1.155, 5.382], [2.78, 5.079, 12.205], [2.754, 0.113, 14.345], [8.162, 8.093, 13.178], [8.201, 5.135, 7.217], [9.337, 1.757, 5.788], [6.716, 5.608, 6.648], [10.492, 2.758, 11.898], [8.079, 3.522, 7.245], [2.84, 0.066, 7.42], [6.01, 0.874, 8.41], [3.52, 5.085, 10.715], [5.057, 2.26, 6.068], [9.622, 5.495, 6.447], [9.205, 2.981, 10.931], [7.225, 0.436, 11.275], [3.342, 8.028, 7.695], [1.396, 0.926, 5.34], [5.08, 5.308, 6.636], [2.426, 10.02, 12.959], [3.694, 6.693, 17.125], [7.493, 1.018, 7.732], [1.888, 0.792, 11.931], [3.792, 5.524, 13.344], [1.676, 6.366, 6.235], [2.022, 7.818, 10.599], [7.627, 6.952, 14.29], [9.801, 2.976, 9.418], [4.261, 6.503, 5.837], [3.464, 9.706, 9.726], [1.259, 8.814, 12.906], [0.707, 5.04, 6.584], [8.478, 8.149, 11.636], [0.707, 1.94, 7.612], [2.411, 3.485, 12.38], [5.08, 1.998, 7.681], [6.46, 0.353, 12.61], [9.591, 4.49, 22.977], [6.087, 9.961, 20.796], [9.568, 10.026, 20.873], [4.339, 1.903, 24.082], [7.839, 1.904, 24.084], [2.663, 2.064, 20.585], [6.088, 5.852, 24.458], [2.377, 8.748, 19.017], [0.724, 10.013, 18.837], [6.044, 7.27, 20.632], [9.562, 4.755, 20.771], [9.52, 8.684, 19.4], [0.835, 8.627, 22.701], [9.592, 3.048, 24.506], [4.339, 8.626, 22.698], [7.738, 2.189, 18.752], [2.725, 7.994, 17.187], [4.343, 5.904, 22.499], [4.433, 4.532, 19.108], [9.534, 7.276, 20.807], [7.833, 8.625, 22.7], [9.584, 9.739, 22.984], [7.837, 5.906, 22.499], [9.584, 0.604, 24.457], [2.554, 4.78, 20.835], [0.791, 6.099, 20.381], [6.087, 9.742, 22.987], [7.844, 3.376, 22.691], [2.588, 3.046, 24.5], [0.887, 0.955, 20.317], [4.787, 7.032, 18.361], [6.128, 3.358, 19.303], [7.785, 4.705, 18.848], [0.839, 5.907, 22.498], [6.092, 4.492, 22.976], [6.088, 0.607, 24.463], [0.836, 7.149, 24.087], [7.814, 9.925, 18.883], [4.338, 7.15, 24.087], [4.45, 2.12, 18.68], [9.583, 8.294, 24.512], [6.174, 4.729, 20.873], [9.566, 3.449, 18.886], [2.717, 7.237, 20.301], [7.861, 6.039, 20.388], [0.837, 1.903, 24.081], [2.587, 5.85, 24.454], [4.341, 3.374, 22.689], [2.587, 0.604, 24.454], [0.835, 0.655, 22.498], [7.885, 7.463, 18.86], [7.851, 0.878, 20.336], [7.834, 7.15, 24.088], [0.637, 7.53, 18.919], [2.576, 3.551, 19.193], [2.587, 9.738, 22.982], [6.134, 8.65, 19.21], [4.398, 6.061, 20.372], [9.64, 3.508, 16.899], [6.072, 1.97, 20.712], [2.555, 10.032, 20.762], [1.011, 2.241, 18.68], [4.345, 0.655, 22.5], [2.587, 8.293, 24.51], [4.329, 0.79, 20.299], [2.945, 5.25, 17.223], [7.835, 0.656, 22.501], [0.839, 3.376, 22.687], [6.084, 8.297, 24.516], [2.591, 4.49, 22.976], [9.588, 5.852, 24.456], [6.09, 3.05, 24.502], [8.137, 3.423, 15.054], [0.909, 4.74, 15.748], [4.414, 6.774, 15.641], [4.344, 9.717, 18.89], [5.51, 2.967, 12.469], [0.821, 4.723, 18.928], [9.617, 1.992, 20.411], [3.773, 2.967, 16.11], [5.456, 9.785, 15.237], [0.366, 0.629, 16.122], [10.561, 9.83, 9.13], [9.179, 6.57, 16.802]]}, "run_times": ["melt and quench of 2 cells with the learned potential PET-MAD, 64 runs (156 atoms): 1,880 to 4,487 s each on 4 vCPUs (AMD EPYC, Intel Xeon).", "r²SCAN relaxation, 124 runs (156 atoms): 123 to 1,184 s each on 16 vCPUs (AMD EPYC, Intel Xeon).", "HSE06 single point, 4 runs (156 atoms): 455 to 1,571 s each on 16 vCPUs (AMD EPYC, Intel Xeon)."]}